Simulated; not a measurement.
{"formula": "Sc8Ni2In", "space_group": "C2/m", "property": "plasma frequency and Fermi velocity", "method": {"name": "r²SCAN", "program": "The DFT code and BoltzTraP2 26.3.1", "known_error": "In our tests on 28 metals, its plasma frequencies missed the measured ones by 13% in the median and were mostly too high, most of all in the magnets Fe and FeSn, at 1.7 and 2.6 times the measured."}, "notes": ["BoltzTraP2 interpolated the bands from 5306 irreducible k-points. The sums over the Fermi surface are at 300 K, without spin–orbit coupling. The plasma frequency is Drude's, unscreened. All electrons are taken to have one mean free path λ, which isn't calculated. Correlations that make electrons heavier are left out.", "These are the figures of the magnetic order that is given, and can change much with that order.", "The remaining notes are on the crystal's structure and ground state.", "r²SCAN can give a metal moments that are too large, or that the real one lacks, and can choose the wrong order."], "values": {"plasma_frequency_eV": 1.64, "rms_fermi_velocity_1e5_m_per_s": 1.62, "resistivity_times_mean_free_path_1e-16_ohm_m2": 33.5, "lowest_plasma_frequency_eV": 1.26, "highest_plasma_frequency_eV": 1.91, "resistivity_times_mean_free_path_along_best_axis_1e-16_ohm_m2": 26.0, "resistivity_times_mean_free_path_along_worst_axis_1e-16_ohm_m2": 52.5, "spin_polarisation_of_current_percent": -10}, "structure": {"cell": {"a": 8.295, "b": 12.425, "c": 4.749, "beta": 102.92}, "sites": [["Sc", "4g", 0, 0.252, 0], ["Sc", "4i", 0.3865, 0, 0.1999], ["Sc", "8j", 0.1966, 0.1291, 0.5767], ["Ni", "4h", 0, 0.316, 0.5], ["In", "2a", 0, 0, 0]], "relaxed_in": "r²SCAN", "starting_structure": "a calculated one from the Alexandria database"}, "ground_state": {"method": "r²SCAN", "program": "dft", "energy_above_hull_meV_per_atom": 92, "magnetic_order": "ferromagnetic"}, "notes_on_the_results": {"notes": ["The plasma frequency is 1.91 eV along c, 1.69 normal to the bc plane and 1.26 along b, with a root mean square of 1.64.", "The resistivity times λ is 26.0 × 10⁻¹⁶ Ω m² normal to the ab plane, 31.1 along a and 52.5 along b, with a harmonic mean of 33.5.", "The mean plasma frequency is 1.10 eV for the majority spin and 1.22 eV for the minority spin, which add in squares. In these sums the two spins have 0.65 and 0.20 states per eV and atom, with root-mean-square velocities of 1.25 and 2.46 × 10⁵ m/s. With one relaxation time, the current's spin polarisation is 10%, in favour of the minority spin."]}, "run_times": {"this_property": ["r²SCAN single point with band energies, 19 runs (11 atoms, 384 k-points, spin-polarised): from 79 s to 3.3 min (both of those: bands at 366 k-points) on 16 vCPUs (Intel Xeon), summing to 35 min.", "BoltzTraP2, band interpolation and Boltzmann transport, 4 runs (11 atoms, 16 bands): from 5 s (103 irreducible k-points) to 20 s (1,914 irreducible k-points) on 4 vCPUs (Intel Xeon), summing to 36 s.", "BoltzTraP2, band interpolation and Boltzmann transport (11 atoms, 16 bands, 5,306 irreducible k-points): 78 s on 32 vCPUs (AMD EPYC).", "Together these used 10 vCPU-hours."]}}